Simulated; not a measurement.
{"formula": "Ti2Ru3Ga", "space_group": "P-3m1", "property": "relaxed structure and formation energy", "method": {"name": "r²SCAN", "program": "dft", "known_error": "On alloys and other crystals with few anions or none in our tests, it missed measured formation enthalpies by 0.05 eV per atom and volumes by 1.5% on average. Its competing phases and elements may have used any of our builds. Put on one zero, their energies agreed within 0.13 meV per atom in nine of ten, but about one magnetic run in fifty ended in another state."}, "notes": ["A learned potential took the relaxation's first steps, and DFT finished it. No distortion of lower symmetry was looked for, except any that an order of spins or orbitals brings, so the crystal may be unstable against one.", "The hull is built from a list of measured and predicted phases of these elements, in the same method. Most of those were relaxed by a learned potential and then loosely by DFT, which in a few left the potential's cell as it was.", "In our tests the cohesive energies of 22 transition metals missed by 0.4 eV per atom on average, and a compound carries its elements' errors in proportion.", "The states at the Fermi level are averaged over about 0.1 eV.", "A label such as Ti1 counts that element's sites, in the structure's order.", "The formation energy is relative to ω-Ti (lower in r²SCAN than its usual form), hcp Ru and α-Ga.", "Our list of phases has no other structure of this formula, so none was compared."], "values": {"formation_energy_eV_per_atom": -0.754, "energy_above_hull_meV_per_atom": 0, "cohesive_energy_eV_per_atom": 5.94, "band_gap_eV": 0.0, "states_at_fermi_level_per_eV_per_atom": 0.53, "unenhanced_sommerfeld_coefficient_mJ_per_K2_per_mol_of_atoms": 1.26, "density_g_per_cm3": 9.23, "volume_Å3_per_atom": 14.06, "magnetic_order": "none", "dimensions_of_bonding": 3, "is_polar": false, "nearest_neighbours_Å": {"Ti–Ru": 2.54, "Ru–Ga": 2.61}, "neighbours": {"Ti1": "8 Ru (2 at 2.59 and 6 at 2.63 Å) and 6 Ti at 3.10 Å", "Ti2": "8 Ru (6 at 2.63 and 2 at 2.66 Å) and 6 Ga at 3.04 Å", "Ti3": "8 Ru at 2.54 to 2.71 Å, 3 Ga at 2.99 Å and 3 Ti at 3.10 Å", "Ru1": "5 Ti (1 at 2.59, 3 at 2.60 and 1 at 2.66 Å), 3 Ga at 2.65 Å and 6 Ru (3 at 3.03 and 3 at 3.07 Å)", "Ru2": "4 Ti (1 at 2.54 and 3 at 2.63 Å), 4 Ga (1 at 2.61 and 3 at 2.64 Å) and 6 Ru (3 at 3.02 and 3 at 3.07 Å)", "Ru3": "7 Ti (3 at 2.63, 3 at 2.67 and 1 at 2.71 Å), 1 Ga at 2.64 Å and 6 Ru at 3.03 Å", "Ga": "8 Ru (1 at 2.61, 4 at 2.64 and 3 at 2.65 Å) and 6 Ti (3 at 2.99 and 3 at 3.04 Å)"}, "lowest_mixture_of_other_formulas": [{"formula": "Ti3Ru4Ga", "space_group": "R-3m", "share_of_atoms": 0.667, "formation_energy_eV_per_atom": -0.781, "structure_is_by_analogy": true}, {"formula": "Ru2TiGa", "space_group": "Fm-3m", "share_of_atoms": 0.333, "formation_energy_eV_per_atom": -0.682, "structure_is_from": "the Materials Project"}], "energy_above_that_mixture_meV_per_atom": -6}, "structure": {"cell": {"a": 4.306, "c": 10.503}, "sites": [["Ti", "1a", 0, 0, 0], ["Ti", "1b", 0, 0, 0.5], ["Ti", "2d", "1/3", "2/3", 0.176], ["Ru", "2c", 0, 0, 0.2468], ["Ru", "2d", "1/3", "2/3", 0.4182], ["Ru", "2d", "1/3", "2/3", 0.9176], ["Ga", "2d", "1/3", "2/3", 0.6666]], "relaxed_in": "r²SCAN", "before_relaxation": {"source": "a guess, made by putting other elements into another crystal's structure, and relaxing or resizing it with learned potentials", "space_group": "P-3m1", "cell": {"a": 4.304, "c": 10.544}, "sites": [["Ti", "1a", 0, 0, 0], ["Ti", "1b", 0, 0, 0.5], ["Ti", "2d", "1/3", "2/3", 0.1756], ["Ru", "2c", 0, 0, 0.2487], ["Ru", "2d", "1/3", "2/3", 0.417], ["Ru", "2d", "1/3", "2/3", 0.9178], ["Ga", "2d", "1/3", "2/3", 0.6658]]}}, "notes_on_the_results": {"notes": ["The relaxed crystal is itself among the listed phases, one built by analogy with a form of Ti₂Co₃Ga.", "No lower state came from starting with parallel or opposed spins."]}, "run_times": {"relaxation_and_ground_state": ["The learned potential PET-MAD, first guess at the structure, which DFT may not use (12 atoms): 8 s on 4 vCPUs (Intel Xeon).", "r²SCAN single point, 10 runs (12 atoms): from 10 s (256 k-points, light settings) to 29 s (243 k-points, spin-polarised, light settings) on 4 vCPUs (AMD EPYC), summing to 3.2 min.", "r²SCAN single point, 2 runs (24 atoms, 128 k-points, spin-polarised, light settings): 16 to 21 s each on 16 vCPUs (AMD EPYC).", "r²SCAN relaxation (12 atoms, 243 k-points, 5 steps): 10 s on 16 vCPUs (AMD EPYC).", "r²SCAN single point with band energies (12 atoms, 243 k-points, bands at 139 k-points): 11 s on 16 vCPUs (AMD EPYC).", "Together these used 29 vCPU-minutes."]}}